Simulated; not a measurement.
{"formula": "KAuNpS3", "space_group": "Cmcm", "property": "orbital make-up of the electronic states", "method": {"name": "r²SCAN+rVV10, with Löwdin's projections of the states", "program": "our DFT code", "known_error": "In our tests on 61 crystals, our DFT code and VASP agreed within 0.05 eV on a centre and 1 point on a share nine times in ten, but another choice of orbitals often changes a share by 10 to 60% of itself, and typically moves a centre by 0.1 eV, or by 0.3 for an early metal's d and 0.7 for a metal's p."}, "notes": ["Our DFT code projects the states on free atoms' orbitals, made orthogonal by Löwdin's method, and our own script averages over energy, so counts and shares are approximate.", "A shell's centre is the mean energy of the middle 80% of its filled states, over all its element's atoms, and its marks are the means around their 10% and 90% points. Its count includes its share of the bonds, so a formally empty shell has one too.", "Energies are from the valence-band top, and states are counted down to −12 eV, or −17 for K 3p, Np 6d and S 3p. A shell may have gaps between its marks, so its centre is a mean and needn't be a level. Weight in a distant band can pull a mark far out, and the centre too.", "In reality the 5f states of Np are much changed by spin–orbit coupling and by correlation, which are left out, so their figures are only a rough guide.", "The shares of the highest filled and the lowest empty state are means over any states that are degenerate with them. Those within 0.3 eV can differ, since a flatter band nearby can outweigh that state.", "The rest of the states lies in shells that aren't named, such as most elements' outer s, or in no orbital, as between the atoms. Most metals' empty p shells aren't projected on, so their neighbours' counts and shares take in part of that weight.", "The d shell of Np is wide enough to take in part of the neighbours' states, so its weight in the filled states can be too high.", "These states are calculated without spin–orbit coupling, which would split Au 5d.", "The remaining notes are on the crystal's structure and ground state.", "A partly filled 5f shell has several states in r²SCAN, and a calculation can end in one that is up to 0.1 eV per atom above the lowest, with another gap and another ranking of the magnetic orders.", "The ground state's moments on neptunium are the spins alone, without the orbital moments that spin–orbit coupling brings. The real moments on neptunium, and their order, may be quite different, or they may vanish.", "r²SCAN puts the filled 5f levels of neptunium too high and the empty ones too low, so the real gap may be much wider than r²SCAN's.", "With spin–orbit coupling a gap in r²SCAN+rVV10 is usually too narrow, so it needn't be nearer the real one than the gap without.", "r²SCAN+rVV10 can choose the wrong magnetic order, or give one to a crystal that really has none."], "values": {"filled_shells": {"K 3p": {"electrons_per_atom": 6.0, "centre_eV": -13.5, "lower_mark_eV": -13.6, "upper_mark_eV": -13.2}, "Au 5d": {"electrons_per_atom": 9.5, "centre_eV": -3.79, "lower_mark_eV": -5.0, "upper_mark_eV": -1.1}, "Np 6d": {"electrons_per_atom": 2.4, "centre_eV": null, "lower_mark_eV": null, "upper_mark_eV": -1.4}, "Np 5f": {"electrons_per_atom": 4.0, "centre_eV": -0.74, "lower_mark_eV": -2.0, "upper_mark_eV": -0.2}, "S 3p": {"electrons_per_atom": 4.6, "centre_eV": -2.6, "lower_mark_eV": -4.9, "upper_mark_eV": -0.7}}, "shares_within_0.3_eV_of_the_valence_band_top_percent": {"Np 5f": 60, "S 3p": 29, "Au 5d": 7, "Np 6d": 1, "the rest": 3}, "shares_within_0.3_eV_of_the_conduction_band_bottom_percent": {"Np 5f": 83, "S 3p": 9, "Np 6d": 3, "Au 5d": 2, "the rest": 3}, "shares_of_the_highest_filled_state_percent": {"Np 5f": 56, "S 3p": 34, "Au 5d": 7, "the rest": 3}, "shares_of_the_lowest_empty_state_percent": {"Np 5f": 87, "Np 6d": 6, "S 3p": 4, "the rest": 3}}, "structure": {"cell": {"a": 4.056, "b": 13.873, "c": 10.331}, "sites": [["K", "4c", 0, 0.2606, 0.25], ["Au", "4c", 0, 0.5576, 0.25], ["Np", "4a", 0, 0, 0], ["S", "4c", 0, 0.9377, 0.25], ["S", "8f", 0, 0.3706, 0.5386]], "relaxed_in": "r²SCAN+rVV10", "starting_structure": "a calculated one from the Alexandria database"}, "ground_state": {"method": "r²SCAN+rVV10", "program": "our DFT code", "energy_above_hull_meV_per_atom": 0, "magnetic_order": "antiferromagnetic"}, "notes_on_the_results": {"notes": ["Part of Np 6d lies far down, among the s bands, which pull its lower mark down to −12.5 eV, and can pull its centre too, which comes out at −4.43 eV, so neither is given as a value.", "The highest energy at which K 3p holds most of the states is −13.36 eV, and the next band begins 0.05 eV above that."]}, "run_times": {"this_property": ["Our DFT code, r²SCAN+rVV10 single point with density of states, 2 runs (24 atoms, 336-point k-mesh for the density of states, spin-polarised): 6.6 min (63 k-points) and 20 min (120 k-points) on 16 vCPUs (Intel Xeon)."]}}